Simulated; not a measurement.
{"material": "amorphous SiO₂/largely crystalline HfO₂ with an oxide layer of 75% Lu and 25% Ti", "family": "dipole layers between amorphous silica and largely crystalline hafnia", "design": {"dopant": "Lu", "codopant": "Ti", "share": 25}, "added_cations_1e14_per_cm2": {"Lu": 5.44, "Ti": 1.81}, "method": "Learned potentials made this structure. NEP89 quenched the two films, and PET-MAD relaxed them, and then, with every mass set to 25 u, melted the middle of the stack at 5000 K, held it at 3200 K for 4.5 ps, cooled it to 1400 K in 9 ps and then to 100 K, and relaxed it. r²SCAN at 500 eV (PAW, Γ point, dipole correction) then relaxed it for up to 12 steps, towards 0.12 eV/Å. Atoms tagged 0 stayed where the potentials put them, and those tagged 2 moved as one body. The undoped stacks' and crystalline oxides' values were calculated beforehand in the DFT code, with the same PAW files. A threshold shift is the vacuum step of a blank, which is the same stack with a layer of HfO₂, less this stack's.", "check_against_measurements": "This method missed its check: for six elements, differences between mean shifts were 0.32 V off, where 0.25 was allowed and predicting no change gives 0.44. That supports a large change's direction, and not its size. The other quantities are unchecked. No measured shift was compared for Lu. Measured with Ti alone, in other stacks: about +0.25 V for 1 nm of its oxide (Maeng et al., Applied Physics Letters 96, 082905, 2010).", "limits": "There is no silicon channel, gate metal or fixed charge, and the layer was put at the interface by hand. The potentials have no explicit long-range electrostatics. PET-MAD's energies favour large dipoles more than r²SCAN's do, so it probably exaggerates differences between layers. The slab's free faces can set its gap. The melt's height is fixed by an assumed volume for each oxide, which the added thickness mostly repeats.", "note": "This is one small glass. Its step scatters from glass to glass by 0.6 to 1.2 V, depending on the layer, so only the mean of many is a prediction. A state's shares are as the DFT code divides it among the atoms, and another division would give other shares.", "zero_of_the_shifts": "The blank only adds HfO₂ to HfO₂, which should shift nothing, yet its vacuum step lies 0.26 ± 0.05 V from that of the stack with no layer, for an unknown cause. So the zero of these shifts is unsure by about that much, and those from the blank were mostly more negative than the measured ones. This layer's mean shift is negative from the blank and positive from the stack with no layer, so the calculation doesn't show which way it moves a threshold.", "threshold_shift_of_all_cells_V": {"mean": -0.221, "standard_error": 0.071, "cells": 128, "mean_from_the_stack_with_no_layer": 0.044}, "r2SCAN": {"vacuum_step_hafnia_less_silica_eV": -1.344, "slab_gap_eV": 3.394, "highest_filled_state_shares": {"O": 0.87, "Si": 0.01, "Hf": 0.0, "Lu": 0.11, "Ti": 0.0}, "lowest_empty_state_shares": {"O": 0.21, "Si": 0.0, "Hf": 0.02, "Lu": 0.03, "Ti": 0.74}, "threshold_shift_V": -0.074, "largest_force_left_eV_per_angstrom": 0.095, "dopants": {"Lu": {"effective_coordination_number": 4.79, "oxygen_bond_angstrom": 2.189, "share_of_its_oxygens_on_Si": 0.3, "share_of_its_oxygens_on_Hf": 0.52}, "Ti": {"effective_coordination_number": 3.88, "oxygen_bond_angstrom": 1.831, "share_of_its_oxygens_on_Si": 0.56, "share_of_its_oxygens_on_Hf": 0.22}}, "Si_O_Si_bridges": 44, "oxygens_on_one_Si": 8, "O_O_bonds": 0}, "structure_from_the_learned_potentials": {"cell_angstrom": [10.5, 10.5, 29.0], "elements": "O O O O O O Si O O O O O Si Si O O Si O O Si O O Si Si O O O Si O Si Si O O O O O Si O O O Si O O Si Si Si O Si Si Si Si Si O O Si Si O O O O O Si O O Si O O O O O O O Hf O Hf Hf O Hf Hf Hf O Hf O O O O O O O Hf Hf O Hf Hf O O O O Hf O O O Hf O O O O Hf O O O O O Hf O O O Hf Hf Hf O Hf O O O Hf Hf O O O O O O O O O O Hf Hf O O O Hf O O O O O O Lu O O Lu O Lu Ti O Lu Ti Lu O O Lu O O", "tags": "110111010000111101000011111101010110011010100010111110011111100110000001211121212222122121212111212211212112111221112111122221221122122221211122111111111111111111111", "positions_angstrom": [[8.746, 3.542, 11.424], [10.351, 9.849, 11.373], [5.738, 10.232, 6.253], [3.944, 3.664, 12.064], [3.072, 5.778, 13.395], [4.484, 0.268, 10.65], [6.43, 6.566, 7.482], [10.272, 5.621, 11.019], [1.25, 0.537, 7.367], [0.655, 1.933, 5.246], [3.642, 8.702, 6.692], [6.142, 5.999, 9.003], [5.409, 3.292, 12.676], [5.171, 6.925, 9.967], [10.063, 1.348, 9.04], [7.499, 1.47, 15.099], [0.728, 7.141, 7.883], [2.266, 1.732, 9.439], [9.621, 7.134, 5.336], [8.644, 1.46, 8.221], [10.139, 5.967, 7.64], [3.02, 0.403, 5.574], [3.491, 5.227, 11.93], [7.05, 8.953, 13.527], [7.306, 5.317, 15.032], [8.377, 0.933, 11.616], [6.256, 9.978, 12.532], [9.505, 4.771, 12.159], [0.461, 9.756, 5.141], [5.11, 9.5, 11.461], [0.999, 1.764, 8.403], [4.679, 6.093, 11.228], [2.16, 6.698, 7.23], [0.954, 7.292, 9.438], [6.314, 2.497, 11.6], [4.944, 6.432, 6.767], [1.363, 0.512, 5.75], [7.742, 2.262, 9.341], [6.533, 9.374, 15.022], [7.773, 0.113, 7.995], [3.247, 0.402, 9.565], [8.379, 9.39, 5.824], [6.059, 4.755, 12.887], [7.14, 9.61, 6.881], [4.124, 10.233, 6.631], [3.674, 7.267, 7.402], [1.917, 10.037, 12.84], [10.28, 2.947, 6.231], [1.094, 6.478, 10.813], [7.11, 5.768, 13.504], [1.367, 9.335, 11.48], [7.816, 2.31, 10.978], [2.276, 5.381, 10.88], [0.056, 8.493, 7.287], [9.87, 8.713, 5.834], [3.21, 9.541, 13.678], [8.6, 9.215, 13.226], [1.41, 7.732, 11.799], [3.922, 0.335, 14.308], [6.628, 7.362, 13.623], [1.355, 2.984, 15.469], [9.252, 5.818, 6.284], [8.962, 2.128, 6.769], [5.775, 8.342, 10.534], [9.388, 0.026, 12.502], [9.746, 4.379, 5.64], [3.961, 7.389, 8.997], [6.796, 8.162, 7.545], [7.65, 5.815, 6.689], [4.055, 0.388, 8.124], [0.745, 3.134, 7.546], [2.224, 9.745, 10.131], [5.179, 6.743, 22.329], [8.698, 4.306, 19.895], [5.174, 0.586, 18.474], [8.63, 5.825, 18.387], [5.178, 2.859, 23.802], [6.881, 8.511, 19.742], [3.428, 4.155, 23.432], [1.791, 0.652, 18.416], [1.679, 2.86, 23.805], [6.93, 9.406, 23.43], [10.429, 0.376, 22.044], [6.929, 2.906, 21.848], [6.84, 7.203, 18.232], [5.181, 8.111, 23.8], [5.178, 0.052, 23.854], [6.986, 4.641, 18.015], [3.427, 2.905, 21.847], [1.794, 5.832, 18.384], [3.429, 9.406, 23.43], [5.168, 1.196, 16.444], [6.926, 4.156, 23.432], [10.43, 3.208, 19.706], [5.196, 9.608, 20.036], [1.644, 4.323, 19.885], [3.429, 0.378, 22.04], [7.031, 2.014, 18.104], [8.677, 6.742, 22.33], [10.432, 8.156, 21.844], [1.516, 9.614, 19.739], [8.636, 1.767, 20.187], [10.429, 9.403, 23.431], [1.722, 1.822, 20.176], [3.43, 5.628, 22.043], [0.392, 7.57, 18.0], [5.169, 1.801, 20.107], [1.678, 6.742, 22.328], [9.404, 10.205, 16.783], [5.106, 6.125, 16.469], [9.113, 3.336, 16.151], [8.679, 8.111, 23.801], [8.678, 0.052, 23.859], [6.961, 3.243, 19.737], [3.446, 4.622, 18.208], [3.418, 7.176, 18.325], [10.43, 2.903, 21.85], [8.554, 0.59, 18.391], [10.488, 8.331, 19.805], [3.425, 3.256, 19.726], [3.508, 9.957, 18.257], [5.18, 1.492, 22.329], [3.43, 8.155, 21.845], [1.678, 5.301, 23.855], [5.178, 5.302, 23.857], [5.074, 5.861, 18.419], [1.679, 1.492, 22.332], [8.68, 2.861, 23.805], [6.826, 9.933, 18.175], [5.235, 4.319, 19.918], [8.675, 5.301, 23.858], [6.927, 5.628, 22.042], [1.644, 7.019, 20.213], [6.932, 8.156, 21.844], [1.678, 8.11, 23.799], [6.931, 0.38, 22.042], [1.68, 0.051, 23.857], [3.443, 8.514, 19.756], [10.428, 4.156, 23.434], [5.297, 2.573, 14.139], [5.193, 7.093, 20.194], [8.751, 7.005, 20.077], [8.681, 1.493, 22.333], [10.426, 5.628, 22.044], [10.086, 0.783, 13.698], [8.834, 9.542, 19.679], [1.964, 5.759, 16.295], [3.32, 1.993, 18.074], [8.789, 6.841, 16.562], [10.203, 8.313, 16.148], [8.392, 5.884, 12.59], [2.933, 8.444, 14.842], [7.093, 3.392, 16.099], [10.336, 4.336, 13.428], [10.218, 1.521, 15.615], [2.31, 6.722, 14.777], [1.591, 0.469, 16.418], [6.683, 7.281, 16.035], [5.917, 0.781, 14.864], [0.098, 4.694, 15.458], [10.429, 4.852, 18.091], [10.412, 1.723, 18.265], [3.055, 1.832, 15.717], [4.064, 8.807, 12.48], [0.555, 7.027, 14.633]]}, "structure_after_r2SCAN": {"cell_angstrom": [10.5, 10.5, 29.0], "elements": "O O O O O O Si O O O O O Si Si O O Si O O Si O O Si Si O O O Si O Si Si O O O O O Si O O O Si O O Si Si Si O Si Si Si Si Si O O Si Si O O O O O Si O O Si O O O O O O O Hf O Hf Hf O Hf Hf Hf O Hf O O O O O O O Hf Hf O Hf Hf O O O O Hf O O O Hf O O O O Hf O O O O O Hf O O O Hf Hf Hf O Hf O O O Hf Hf O O O O O O O O O O Hf Hf O O O Hf O O O O O O Lu O O Lu O Lu Ti O Lu Ti Lu O O Lu O O", "tags": "110111010000111101000011111101010110011010100010111110011111100110000001211121212222122121212111212211212112111221112111122221221122122221211122111111111111111111111", "positions_angstrom": [[8.813, 3.696, 11.34], [10.522, 10.002, 11.349], [5.738, 10.232, 6.253], [4.09, 3.848, 12.05], [3.232, 5.955, 13.408], [4.567, 0.435, 10.612], [6.43, 6.566, 7.482], [10.443, 5.645, 10.913], [1.25, 0.537, 7.367], [0.655, 1.933, 5.246], [3.642, 8.702, 6.692], [6.142, 5.999, 9.003], [5.541, 3.498, 12.689], [5.225, 7.019, 9.93], [10.064, 1.34, 9.03], [7.675, 1.827, 14.943], [0.728, 7.141, 7.883], [2.268, 1.76, 9.432], [9.621, 7.134, 5.336], [8.644, 1.46, 8.221], [10.139, 5.967, 7.64], [3.02, 0.403, 5.574], [3.627, 5.408, 11.94], [7.219, 9.177, 13.367], [7.615, 5.645, 14.896], [8.562, 1.111, 11.624], [6.484, 10.122, 12.28], [9.572, 4.93, 12.053], [0.461, 9.756, 5.141], [5.245, 9.644, 11.337], [0.999, 1.764, 8.403], [4.818, 6.292, 11.281], [2.16, 6.698, 7.23], [1.015, 7.384, 9.414], [6.436, 2.605, 11.686], [4.944, 6.432, 6.767], [1.363, 0.512, 5.75], [7.761, 2.292, 9.343], [6.701, 9.65, 14.848], [7.773, 0.113, 7.995], [3.299, 0.475, 9.564], [8.379, 9.39, 5.824], [6.232, 4.936, 12.887], [7.14, 9.61, 6.881], [4.124, 10.233, 6.631], [3.674, 7.267, 7.402], [2.083, 10.128, 12.831], [10.28, 2.947, 6.231], [1.219, 6.577, 10.78], [7.289, 6.016, 13.368], [1.505, 9.416, 11.489], [7.905, 2.429, 10.972], [2.436, 5.526, 10.868], [0.056, 8.493, 7.287], [9.87, 8.713, 5.834], [3.445, 9.776, 13.624], [8.793, 9.401, 13.191], [1.496, 7.816, 11.791], [4.145, 0.629, 14.127], [6.784, 7.597, 13.475], [1.618, 3.376, 15.301], [9.252, 5.818, 6.284], [8.962, 2.128, 6.769], [5.823, 8.483, 10.359], [9.586, 0.204, 12.475], [9.746, 4.379, 5.64], [3.961, 7.389, 8.997], [6.796, 8.162, 7.545], [7.65, 5.815, 6.689], [4.055, 0.388, 8.124], [0.745, 3.134, 7.546], [2.368, 9.766, 10.141], [5.471, 7.268, 22.213], [8.971, 4.804, 19.804], [5.461, 1.035, 18.408], [8.905, 6.291, 18.296], [5.47, 3.384, 23.686], [7.169, 8.976, 19.615], [3.72, 4.68, 23.316], [2.093, 1.14, 18.28], [1.971, 3.385, 23.688], [7.222, 9.931, 23.314], [10.721, 0.901, 21.928], [7.221, 3.43, 21.732], [7.125, 7.657, 18.094], [5.473, 8.636, 23.684], [5.47, 0.576, 23.738], [7.294, 5.088, 17.885], [3.719, 3.429, 21.731], [2.051, 6.292, 18.314], [3.721, 9.931, 23.314], [5.394, 1.416, 16.357], [7.218, 4.68, 23.316], [10.704, 3.69, 19.578], [5.483, 10.081, 19.936], [1.908, 4.81, 19.802], [3.721, 0.902, 21.924], [7.268, 2.461, 17.985], [8.969, 7.266, 22.214], [10.724, 8.681, 21.727], [1.774, 10.106, 19.591], [8.915, 2.269, 20.058], [10.721, 9.928, 23.315], [2.035, 2.314, 20.055], [3.722, 6.153, 21.927], [0.631, 7.999, 17.893], [5.452, 2.297, 20.016], [1.97, 7.266, 22.212], [9.703, 10.63, 16.712], [5.367, 6.483, 16.354], [9.387, 3.639, 16.087], [8.971, 8.635, 23.685], [8.97, 0.577, 23.743], [7.243, 3.724, 19.613], [3.712, 5.106, 18.148], [3.69, 7.642, 18.208], [10.722, 3.428, 21.734], [8.841, 1.054, 18.285], [10.764, 8.829, 19.685], [3.706, 3.723, 19.614], [3.786, 10.428, 18.178], [5.472, 2.017, 22.213], [3.722, 8.68, 21.729], [1.97, 5.826, 23.739], [5.47, 5.826, 23.74], [5.343, 6.324, 18.318], [1.971, 2.017, 22.216], [8.972, 3.386, 23.689], [7.124, 10.395, 18.094], [5.535, 4.808, 19.799], [8.967, 5.826, 23.742], [7.219, 6.152, 21.926], [1.93, 7.529, 20.105], [7.224, 8.681, 21.728], [1.97, 8.635, 23.683], [7.223, 0.904, 21.926], [1.972, 0.576, 23.741], [3.711, 8.989, 19.633], [10.72, 4.68, 23.318], [5.354, 2.877, 14.19], [5.482, 7.583, 20.072], [9.023, 7.503, 19.966], [8.973, 2.018, 22.217], [10.718, 6.153, 21.928], [10.319, 0.932, 13.668], [9.124, 10.04, 19.588], [2.204, 6.093, 16.262], [3.635, 2.475, 17.939], [9.086, 7.215, 16.418], [10.473, 8.721, 16.007], [8.475, 6.109, 12.329], [3.241, 8.739, 14.853], [7.38, 3.738, 16.006], [10.318, 4.581, 13.401], [10.526, 1.876, 15.491], [2.587, 7.025, 14.758], [1.903, 0.898, 16.293], [6.973, 7.585, 15.878], [6.123, 1.053, 14.791], [0.319, 5.063, 15.379], [10.686, 5.274, 17.99], [10.711, 2.171, 18.166], [3.367, 2.265, 15.518], [4.273, 8.982, 12.449], [0.841, 7.354, 14.563]]}, "run_times": ["melt and quench of 2 cells with the learned potential PET-MAD, 64 runs (165 atoms): 2,186 to 5,502 s each on 4 vCPUs (AMD EPYC, Intel Xeon).", "r²SCAN relaxation, 128 runs (165 atoms): 105 to 862 s each on 16 vCPUs (AMD EPYC, Intel Xeon).", "HSE06 single point, 4 runs (165 atoms): 472 to 562 s each on 16 vCPUs (AMD EPYC)."]}